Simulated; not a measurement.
{"formula": "Ba5In4Te4S7", "space_group": "Imm2", "property": "Pockels effect", "method": {"name": "r²SCAN perturbation theory for χ⁽²⁾, the Raman tensors and the Born charges, and r²SCAN+rVV10 finite displacements for the vibrations at Γ, in a clamped cell at 0 K and at low optical frequency", "program": "The DFT code, with our own scripts for combining those by Veithen, Gonze and Ghosez's formula", "known_error": "In our tests on ten bulk crystals with gaps over 1.5 eV in r²SCAN, a main entry was typically 16% from the measured one and 0.6 to 1.3 times it, but three or four times off against films of AlN and GaN, and other entries were rougher."}, "notes": ["r is in Voigt's notation, with x, y and z along a, b and c. Symmetry gives the entries that aren't listed, and all change sign in the inverted crystal.", "Each largest value is over all polarisations of the light and directions of the field. The field's sense, which isn't given, is the one that makes r positive, and its parts' signs follow that.", "A field E changes the refractive index n by −n³rE/2.", "The values leave out spin–orbit coupling.", "The remaining notes are on the crystal's structure and ground state.", "The gap in r²SCAN+rVV10 is typically 20 to 30% too narrow, by our tests."], "structure": {"cell": {"a": 4.391, "b": 39.104, "c": 7.361}, "sites": [["Ba", "2a", 0, 0, 0], ["Ba", "4d", 0, 0.1134, 0.1506], ["Ba", "4d", 0, 0.1846, 0.6505], ["In", "4d", 0, 0.302, 0.6298], ["In", "4d", 0, 0.4458, 0.0092], ["Te", "4d", 0, 0.0893, 0.6524], ["Te", "4d", 0, 0.2407, 0.0633], ["S", "2b", 0, 0.5, 0.1831], ["S", "4d", 0, 0.3418, 0.8835], ["S", "4d", 0, 0.3474, 0.3977], ["S", "4d", 0, 0.4476, 0.6744]], "relaxed_in": "r²SCAN+rVV10", "starting_structure": "a measured one from the Crystallography Open Database"}, "values": {"largest_r_pm_per_V": 2.03, "largest_n3r_pm_per_V": 27.5, "largest_n3r_over_the_permittivity_along_the_field_pm_per_V": 2.37, "of_the_largest_r": {"light_polarised": "along b", "field": "along c", "electrons_part_pm_per_V": 0.98, "ions_part_pm_per_V": 1.06, "clamped_permittivity_along_the_field": 11.6, "vibrations_that_give_most": [{"frequency_cm-1": 117, "part_pm_per_V": 0.6, "kinetic_energy": "44% on Ba, 36% on In and 14% on S"}, {"frequency_cm-1": 298, "part_pm_per_V": 0.48, "kinetic_energy": "81% on S and 19% on In"}, {"frequency_cm-1": 32, "part_pm_per_V": 0.42, "kinetic_energy": "44% on Te, 25% on In and 21% on Ba"}]}, "r_pm_per_V": {"r23": -2.03, "r42": -1.67, "r33": 1.58, "r13": -0.59, "r51": -0.52}, "electrons_parts_pm_per_V": {"r23": -0.98, "r42": -1.01, "r33": 1.39, "r13": -0.06, "r51": -0.07}, "ions_parts_pm_per_V": {"r23": -1.06, "r42": -0.66, "r33": 0.19, "r13": -0.53, "r51": -0.45}, "refractive_indices_for_light_polarised": {"along a": 2.547, "along b": 2.384, "along c": 2.342}}, "ground_state": {"method": "r²SCAN+rVV10", "program": "dft", "energy_above_hull_meV_per_atom": 1, "magnetic_order": "none"}, "notes_on_the_results": {"notes": ["The electrons' response keeps r²SCAN's own gap, which is about 1.7 eV on its k-mesh, though a mesh can miss the band edges. The cell is clamped, as above its acoustic resonances, so the part that a piezoelectric strain adds is left out.", "The product n³r is largest for about the same light and field as r.", "The ratio of n³r to the clamped permittivity along the field is largest for about the same light and field as r."]}, "run_times": {"this_property": ["r²SCAN DFPT Raman tensors and χ⁽²⁾ with their ground state (20 atoms, 36 k-points, 600-point k-mesh for the density and further k-points of its own for the field's response): 8.4 min on 32 vCPUs (AMD EPYC).", "r²SCAN+rVV10 finite-difference Γ-point phonons with their ground state (20 atoms, 40 k-points): 7.5 min on 16 vCPUs (AMD EPYC).", "r²SCAN DFPT permittivity and Born charges with their ground state (20 atoms, 40 k-points, 360-point k-mesh for the density and further k-points of its own for the field's response): 5.7 min on 16 vCPUs (Intel Xeon).", "Together these used 8.0 vCPU-hours."]}}